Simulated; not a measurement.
{"formula": "Pd2HfIn", "space_group": "Fm-3m", "property": "relaxed structure and ground state", "method": {"name": "SCAN", "program": "VASP 6.6.1", "in_general": "The crystal is relaxed with density functional theory in VASP, a plane-wave PAW code, using SCAN, a meta-GGA functional, with spin. DFT starts from a learned potential's guess (PET-MAD or PET-OMat) where that lies near the starting structure, and from the starting structure too where the guess goes far. A few collinear magnetic orders are tried wherever a moment survives, and the relaxation keeps the starting symmetry unless such an order lowers it. All this is at 0 K, for perfectly ordered crystals, without zero-point energy, spin–orbit coupling, a Hubbard U or long-range dispersion forces. VASP gives the energies, forces and stresses, and our own optimiser moves the atoms and the cell, with the stress corrected for the finite cutoff."}, "values": {"volume_Å3_per_atom": 17.21, "density_g_per_cm3": 12.21, "formation_energy_eV_per_atom": -0.752, "band_gap_eV": 0.0, "magnetic_order": "none"}, "structure": {"cell": {"a": 6.506}, "sites": [["Pd", "8c", 0.25, 0.25, 0.25], ["Hf", "4a", 0, 0, 0], ["In", "4b", 0.5, 0.5, 0.5]], "relaxed_in": "SCAN", "starting_structure": "a calculated one from the Materials Cloud three-dimensional crystals database, as copied in the data set Massive Atomic Diversity", "before_relaxation": {"space_group": "Fm-3m", "cell": {"a": 6.502}, "sites": [["Pd", "8c", 0.25, 0.25, 0.25], ["Hf", "4a", 0, 0, 0], ["In", "4b", 0.5, 0.5, 0.5]]}}, "notes_on_the_results": {"notes": ["Relaxed Pd₂HfIn: space group Fm-3m, 4 atoms in the primitive cell, 17.21 Å³ per atom, 12.21 g/cm³", "Neighbours: Pd has 4 In at 2.82 Å, 4 Hf at 2.82 Å and 6 Pd at 3.25 Å. Hf has 8 Pd at 2.82 Å and 6 In at 3.25 Å. In has 8 Pd at 2.82 Å and 6 Hf at 3.25 Å.", "Formation energy: −0.752 eV per atom, from fcc Pd (space group Fm-3m, ferromagnetic in SCAN, unlike the real metal), hcp Hf (space group P6_3/mmc) and tetragonal In (space group I4/mmm).", "Magnetism: no moments. No lower state came from starting with parallel spins.", "Band gap (SCAN): none, so it is a metal. The density of states at the Fermi level, averaged over about 0.1 eV, is 0.54 per eV per atom."]}, "run_times": {"this_calculation": ["VASP, SCAN single point, 3 runs (4 atoms, light settings): from 83 s (7×7×7 k-mesh) to 3.6 min (7×7×7 k-mesh, spin-polarised) on 4 vCPUs (AMD EPYC), summing to 7.2 min.", "The learned potential PET-OMat, finite-difference Hessian to precondition DFT's relaxation, 2 runs (4 atoms): 8 to 9 s each on 4 vCPUs (AMD EPYC).", "VASP, SCAN relaxation (4 atoms, 7×7×7 k-mesh, 3 steps): 4.6 min on 4 vCPUs (AMD EPYC).", "VASP, SCAN relaxation (4 atoms, 12×12×12 k-mesh, 3 steps): 4.7 min on 16 vCPUs (AMD EPYC).", "VASP, SCAN single point with band energies (4 atoms, 9×9×9 k-mesh, bands at 72 k-points): 4.7 min on 4 vCPUs (AMD EPYC).", "Together these used 2.4 vCPU-hours."]}}